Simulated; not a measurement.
{"formula": "Li3P", "space_group": "P6_3/mmc", "property": "point defect", "of": {"defect": "interstitial Cu"}, "method": {"name": "DD-RSH-CAM supercell at one k-point, with the atoms held where r²SCAN left them after a search in PBEsol, and corrected for its size", "program": "VASP 6.6.1, with our DFT code for the band gap and the permittivities, and pydefect 0.10.1 for the correction", "known_error": "Only four levels of V to Ni in semiconductors were checked, which were 0.5 eV from measured ones on average and up to 1.2."}, "notes": ["Charges from +3 to −1 were calculated, in a supercell of 64 atoms whose images lie 10.5 Å apart. There, at one mean-value k-point, away from Γ, VASP relaxed 18 defect structures with PBEsol, and then, with r²SCAN, the best at each charge that the defect held. A relaxation stops, often at its first step in the second functional, once it is predicted to gain under 4 meV more in the first or 8 meV in the second, and that gain is counted. One that runs out of steps may have up to 50 meV left. The size correction (after Kumagai and Oba) uses a static permittivity of 10.9 to 11.0 by axis.", "VASP then ran DD-RSH-CAM on four of the defect's structures and on the perfect cell, with the atoms held. Those are the states that were stable in r²SCAN or might become so, with any other spin that lay lowest in PBEsol but that neither of the two could hold, and the hybrid hasn't tested any other charge. The valence-band top is the perfect cell's highest level, moved by r²SCAN's step from its k-point to the true top, and the gap of 1.7 eV is DD-RSH-CAM's by our DFT code. DD-RSH-CAM's share of exact exchange falls from 100% at short range to 16% at long range, which is the inverse of the crystal's electronic permittivity, and is half way between at 0.4 Å.", "Where Cu has a partly filled d or f shell, its levels are less sure, since its structures and spins come from semilocal functionals, and a hybrid too can misplace such a shell.", "A shallow level's depth isn't the hybrid's own, since the model takes its mass and permittivity from the study in r²SCAN."], "caution": "Some of these results are doubtful; see the notes after them.", "values": {"host_band_gap_eV": 1.68, "stable_charges": [1, 0], "transition_levels": [{"charges": "+1/0", "above_valence_band_eV": 1.65, "below_conduction_band_eV": 0.04, "kind": "shallow donor"}]}, "structure": {"cell": {"a": 4.229, "c": 7.557}, "sites": [["Li", "2b", 0, 0, 0.25], ["Li", "4f", "1/3", "2/3", 0.5843], ["P", "2c", "1/3", "2/3", 0.25]], "relaxed_in": "r²SCAN", "starting_structure": "a measured one from the Crystallography Open Database"}, "ground_state": {"method": "r²SCAN", "program": "our DFT code", "energy_above_hull_meV_per_atom": 0, "magnetic_order": "none"}, "notes_on_the_results": {"notes": ["As the Fermi level rises through the gap, the defect's charge goes from +1 to 0. (+1/0) is shallow: no deeper state of its electron was found, and a hydrogen-like model with a calculated band mass of 0.32 free-electron masses binds it by roughly 0.036 eV. No negative state was found to be stable in the gap (though the crossing (+1/−1) lies only 0.34 eV inside the conduction band).", "Counting from the valence-band top, the study from r²SCAN's energies, in HSE06's gap of 1.3 eV, has (+1/0) shallow, about 0.036 eV from the conduction-band bottom by a hydrogen-like model.", "At a charge of +1, it has 3 P at 2.36 to 2.52 Å and 6 Li at 2.48 to 2.84 Å, and one Li atom has moved 2.0 Å away from it.", "In DD-RSH-CAM some of the charge is in a band at a charge of +2 and 0, so those are left out.", "These further numbers aren't settled. A state at a charge of 0 isn't counted, since some of the charge is in a band. If it is counted, then by DD-RSH-CAM's own states, at +2, +1, 0 and −1, (+1/0) lies 0.11 eV inside the conduction band. The energy of so spread an electron depends on the cell. At its one k-point, the perfect crystal's lowest empty level lies 0.66 eV above the conduction-band bottom, and the electron gains up to 0.31 eV by exchange with itself.", "Only its likeliest places were calculated, so a lower one may have been missed. At a charge of +1 it has pushed one Li so far that it may have taken that atom's site, and left that atom as the interstitial. The two may then cost less apart. Only the nearest neighbours are listed, so longer bonds may be left out.", "The remaining notes are on the crystal's structure and ground state.", "Learned potentials relaxed some other structures of this formula and put them higher, and DFT didn't calculate them, so one may still be lower.", "At its size, the gap in r²SCAN is typically 20 to 40% too narrow, by our tests, and can be under half the real one."]}, "run_times": {"this_property": ["Our DFT code, r²SCAN DFPT permittivity and Born charges with their ground state (8 atoms, 196 k-points, further k-points of its own for the field's response): 16 s on 4 vCPUs (AMD EPYC).", "Our DFT code, RPA@r²SCAN dielectric matrix at one q-point with its ground state (8 atoms, 4 k-points, 1,050 empty bands, 150 eV screening cutoff): 7 s on 16 vCPUs (Intel Xeon).", "Our DFT code, DD-RSH-CAM single point (8 atoms, 196 k-points): 19 s on 16 vCPUs (Intel Xeon).", "Our DFT code, DD-RSH-CAM's screened stand-in single point with band energies (8 atoms, 196 k-points, bands at 2 k-points): 14 s on 16 vCPUs (AMD EPYC).", "Our DFT code, r²SCAN single point (8 atoms, 108 k-points): 4 s on 4 vCPUs (Intel Xeon).", "Our DFT code, HSE06 single point with band energies (8 atoms, 196 k-points, bands at 2 k-points): 25 s on 16 vCPUs (Intel Xeon).", "Our DFT code, r²SCAN single point with band energies (8 atoms, 196 k-points, bands at 4 k-points): 6 s on 4 vCPUs (Intel Xeon).", "Our DFT code, r²SCAN DFPT Γ-point phonons, permittivity and Born charges with their ground state (8 atoms, 196 k-points, further k-points of its own for the field's response): 17 s on 16 vCPUs (Intel Xeon).", "pydefect, finite-size charge corrections, 24 runs: 2 to 3 s each on 4 vCPUs, summing to 54 s.", "Its runs, timed or not, include those on the perfect crystal, and the semilocal search for the defect's structures."]}}